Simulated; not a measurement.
{"subject": "Diffusion of one Cu adatom on two layers of pseudomorphic Mo on W(110)", "series": ["Adatoms on two layers of pseudomorphic Mo on W(110), in which the adatom changes", "Cu adatoms on W(110), with a pseudomorphic cap beneath them, in which the cap changes"], "substrate": "The cell has Mo₃₂W₄₈ and one adatom, in 10.95 × 10.95 Å at 109°, and is 24.4 Å high. It was cut from the bcc crystal (a = 3.162 Å in r²SCAN+rVV10), with close-packed rows along x, and its lowest 32 atoms are held. The added element's arrangement is a chosen model, begun on the sites that continue the metal's own stacking, and wasn't compared with others, such as mixed, clustered or misfitted ones. The clean slab was relaxed in each semilocal method, also from one random shake, which found nothing lower by over 0.02 eV. No other reconstruction was tried, whatever the real face does.", "method": {"r²SCAN+rVV10": "Plane-wave PAW in the DFT code, with a cutoff of 450 eV (the middle of a smooth one), 3 × 3 k-points centred on Γ, Gaussian smearing of 0.15 eV extrapolated to zero, and a dipole correction. Sites and saddles were run without spin, unless a test of each found a lower magnetic state. Each site and saddle is converged to 0.03 eV/Å on DFT's own forces, and each saddle's DFT curvature along its path is negative or nearly zero, unless a doubt says otherwise. Forces had an SCF tolerance of 1e-6 eV an atom, which is looser than the default. Each energy had the default, and the program's search for lower electronic states.", "PBEsol": "Converged in the same way at its own lattice constant (-0.2%), with a cutoff of 420 eV. Its points began at r²SCAN+rVV10's, and it had no search of its own for other sites or paths.", "RPBE": "Converged in the same way at its own lattice constant (+1.1%), with a cutoff of 420 eV. Its points began at r²SCAN+rVV10's, and it had no search of its own for other sites or paths.", "search": "The learned potential PET-MAD-S v1.6.0 and then PET-OMat-S v1.0.0, corrected to this case's 10 r²SCAN+rVV10 points, proposed the structures. From 6 unlike places it found 1 site and traced 2 paths between sites, and 2 exchanges with one surface atom, of which DFT followed the lowest if it came within about 0.6 eV of the hops. Every energy here is DFT's, but which sites a saddle joins, and the stability of each point in other directions, rest on that corrected potential. An exchange that DFT didn't follow can still end far below the adatom's lowest site.", "left_out": "The energies have no zero-point or thermal part, and no spin–orbit coupling. The cell is neutral, and the surface has no defects but those named."}, "known_errors": ["No measurement on a strained, capped, alloyed or partly covered metal was compared. Against 87 measured barriers on flat faces, mostly of metals, r²SCAN+rVV10's median error is 26% (0.08 eV), more often too high than too low, which misses our mark of 20%. Between cases that share an adatom or a substrate and differ by over 0.1 eV, it has the right order in 169 of 186 pairs, with a mean error of 47% of the mean difference. The measurements have errors too, and those of different laboratories sometimes differ severalfold. On the 67 that all three have, the median errors are 25% in r²SCAN+rVV10, 26% in PBEsol and 19% in RPBE.", "Against 26 measured adsorption energies of metal atoms, nearly all on metals, r²SCAN+rVV10's median error is 26% (0.53 eV; always guessing the measured median gives 15%), and it binds too strongly in 21. That misses our mark of 10%.", "A harder search from other starts, begun on another potential, was made for 24 random cases of this sort. It changed none of 31 barriers by over 0.03 eV, and 2 more had a value in only one of the searches. Rearranged structures are only met by chance, and it met one over 0.1 eV below the usual search's lowest in 1 of those cases. In one its lowest site was 1.6 eV (20%) higher.", "In 15 random cases on flat metals, two more layers with a finer k-mesh and more vacuum changed barriers by a mean of 0.01 eV (2% of their mean size) and at most 0.03 eV, and adsorption energies by a mean of 0.04 eV (1% or less of their mean size) and at most 0.14 eV. In 1 case the larger cell gave no barrier. In one more the two cells' lowest sites were unlike structures, 2.8 eV apart.", "In 11 random cases on flat metals, a wider cell changed barriers by a mean of 0.01 eV (3% of their mean size) and at most 0.07 eV, and adsorption energies by a mean of 0.04 eV (1% of their mean size) and at most 0.11 eV. In one more the two cells' lowest sites were unlike structures, 1.1 eV apart."], "meanings": "An adsorption energy is from the clean slab and the free atom, and is negative where the atom binds. A barrier for hopping is the highest saddle on the lowest route that was found from the adatom's lowest site to a copy of it, less that site's energy. A structure counts as rearranged, and not as a site, if an atom of the slab has left its place, or if the adatom lies over 2 Å below where it would touch the slab from above (by covalent radii).", "energies_eV": {"barrier for hopping, in the easiest direction": {"r²SCAN+rVV10": 0.253, "PBEsol": 0.259, "RPBE": 0.194}, "adsorption energy": {"r²SCAN+rVV10": -3.686, "PBEsol": -3.683, "RPBE": -2.881}}, "agreement_between_methods": ["The barrier for hopping spans 0.065 eV among these 3 methods, or 28% of their mean size.", "The adsorption energy spans 0.805 eV among these 3 methods, or 24% of their mean size.", "They agree on the sign of each energy that more than one of them gives."], "rates_per_second": {"about": "At 25, 100, 250 and 400 °C, for crossing one copy of that saddle from the site that its barrier counts from, by transition-state theory with no tunnelling or recrossing. Every method takes r²SCAN+rVV10's prefactors, which treat the adatom alone, on a held slab, as a quantum harmonic oscillator. The prefactors haven't been checked against measurements, and an error of 0.1 eV in a barrier changes a rate 49-fold at 25 °C and 5.6-fold at 400 °C.", "hopping, in the easiest direction": {"prefactor": "9.4e11, 9.4e11, 9.4e11, 9.4e11 (from vibrations of 0.9, 3.5 and 5.2 THz at the site, and 3.1 and 5.5 THz across the saddle)", "r²SCAN+rVV10": "5.0e7, 3.6e8, 3.4e9, 1.2e10", "PBEsol": "3.9e7, 3.0e8, 3.0e9, 1.1e10", "RPBE": "5.0e8, 2.3e9, 1.3e10, 3.3e10", "fastest_over_slowest": "13, 7.5, 4.2, 3.1"}}, "routes_in_r²SCAN+rVV10": {"barrier for hopping, in the easiest direction": "Routes of this height span the whole plane. On the corrected potential one of them has 1 move, of 2.7 Å, and advances by (-2.7, 0.0) Å."}, "sites_and_saddles_in_r²SCAN+rVV10": {"lowest site": {"place": "a long bridge (the lattice's own site)", "nearest_neighbours_A": "2 Mo at 2.50, 1 Mo at 2.87, 1 Mo at 2.91", "height_over_the_clean_slab's_outermost_atom_A": 1.88, "most_displaced_atom_of_the_slab": "Mo, by 0.05 Å", "adatom's_Bader_charge_e": -0.28, "adatom's_Hirshfeld_moment_muB": 0.0, "change_in_the_work_function_eV": -0.12, "atoms_around_the_adatom_A": "Cu 0.00 0.00 0.00; Mo -0.92 -1.35 -1.89; Mo 0.96 1.32 -1.89; Mo -1.80 1.27 -1.84; Mo 1.84 -1.30 -1.84; Mo 0.02 -0.01 -4.00"}, "saddle of the hop": {"energy_over_the_lowest_site_eV": 0.253, "place": "a short bridge", "nearest_neighbours_A": "2 Mo at 2.48", "height_over_the_clean_slab's_outermost_atom_A": 2.01, "most_displaced_atom_of_the_slab": "Mo, by 0.07 Å", "adatom's_Bader_charge_e": -0.24, "adatom's_Hirshfeld_moment_muB": 0.0, "change_in_the_work_function_eV": -0.18, "adatom's_rough_share_of_the_motion_along_the_path": 0.97, "atoms_around_the_adatom_A": "Cu 0.00 0.00 0.00; Mo 0.50 -1.35 -2.02; Mo -0.50 1.35 -2.02; Mo 2.27 1.26 -1.98; Mo -2.27 -1.26 -1.98; Mo 3.20 -1.30 -1.99; Mo -3.20 1.30 -1.99"}}, "clean_surface": {"work_function_eV": {"r²SCAN+rVV10": 4.63, "PBEsol": 4.62, "RPBE": 4.33}, "top_layer's_d_band_centre_from_the_Fermi_level_eV": {"r²SCAN+rVV10": {"Mo": -0.21}}}, "free_atom": {"moment_muB": {"r²SCAN+rVV10": 1.0, "PBEsol": 1.0, "RPBE": 1.0}}, "run_times": ["r²SCAN+rVV10 relaxation of a bulk metal in the DFT code (1 atoms): 9 s on 8 vCPUs (AMD EPYC).", "r²SCAN+rVV10 relaxation of a clean slab (80 atoms): 553 s on 16 vCPUs (AMD EPYC).", "search for sites and paths on the learned potential PET-MAD-S v1.6.0 (81 atoms): 332 s on 8 vCPUs (AMD EPYC).", "r²SCAN+rVV10 single points that steer the search in the DFT code, 2 runs (81 atoms): 70 to 416 s each on 16 vCPUs (AMD EPYC, Intel Xeon).", "search for sites and paths on the learned potential PET-OMat-S v1.0.0, corrected to the DFT points so far, 2 runs (81 atoms): 144 to 173 s each on 8 vCPUs (AMD EPYC, Intel Xeon).", "r²SCAN+rVV10 points that settle a minimum, and its search for lower states, in the DFT code (81 atoms): 863 s on 16 vCPUs (Intel Xeon).", "r²SCAN+rVV10 points that settle a saddle, and its search for lower states, in the DFT code (81 atoms): 1,479 s on 16 vCPUs (Intel Xeon).", "r²SCAN+rVV10 single point of a clean slab, with the search for lower states, in the DFT code (80 atoms): 870 s on 16 vCPUs (Intel Xeon).", "r²SCAN+rVV10 states of a free atom in the DFT code (1 atoms): 31 s on 8 vCPUs (AMD EPYC).", "r²SCAN+rVV10 single points for the adatom's vibrations in the DFT code, 2 runs (81 atoms): 542 to 647 s each on 16 vCPUs (AMD EPYC 9755, Intel Xeon).", "PBEsol relaxation of a bulk metal in the DFT code (1 atoms): 8 s on 8 vCPUs (AMD EPYC).", "PBEsol relaxation of a clean slab, 2 runs (80 atoms): 32 to 296 s each on 16 vCPUs (AMD EPYC).", "PBEsol single point of a clean slab, with the search for lower states, in the DFT code (80 atoms): 724 s on 16 vCPUs (AMD EPYC 9755).", "PBEsol states of a free atom in the DFT code (1 atoms): 11 s on 8 vCPUs (AMD EPYC).", "PBEsol points that settle a minimum, and its search for lower states, in the DFT code (81 atoms): 471 s on 16 vCPUs (Intel Xeon 6975P-C).", "PBEsol points that settle a saddle, and its search for lower states, in the DFT code (81 atoms): 686 s on 16 vCPUs (Intel Xeon).", "RPBE relaxation of a bulk metal in the DFT code (1 atoms): 7 s on 8 vCPUs (AMD EPYC).", "RPBE relaxation of a clean slab, 2 runs (80 atoms): 36 to 281 s each on 16 vCPUs (AMD EPYC).", "RPBE single point of a clean slab, with the search for lower states, in the DFT code (80 atoms): 455 s on 16 vCPUs (Intel Xeon).", "RPBE states of a free atom in the DFT code (1 atoms): 11 s on 8 vCPUs (AMD EPYC).", "RPBE points that settle a minimum, and its search for lower states, in the DFT code (81 atoms): 872 s on 16 vCPUs (Intel Xeon).", "RPBE points that settle a saddle, and its search for lower states, in the DFT code (81 atoms): 1,103 s on 16 vCPUs (AMD EPYC 9755)."]}